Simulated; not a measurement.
{"formula": "K3YIr2O9", "space_group": "P6_3/mmc", "property": "magnetocrystalline anisotropy and orbital moments", "method": {"name": "r²SCAN with spin–orbit coupling, in the projected form, by second variation", "program": "dft", "known_error": "Our tests hardly cover such a crystal, and so don't give its error. r²SCAN has no unique form for spins that can tilt. On 60 random magnets with small cells, in the DFT code but with older PAW data and coarser k-meshes, the spin–orbit part in its multicollinear form, which we trust less, differed from the projected form's by a median of 21%, and had the other sign for 6. In the projected form, second variation came within 10% of self-consistent runs for 56 of the 58 of those that had both."}, "notes": ["With so heavy an element, second variation can be a third off a self-consistent result.", "With 4d and 5d ions we have set three insulators against measurements, whose sizes are uncertain by a factor of two or three. For SrRu₂O₆ and NaOsO₃ r²SCAN gave the measured easy axis, but a smaller size, by up to about five times, or fifteen with canting left out. For (NH₄)₂ReF₆, with rubidium standing in for its ammonium, it gave about twice the size that a powder's susceptibility suggests, and the other sign.", "The anisotropy is for 0 K, and includes the dipolar energy. We haven't tested the orbital moments against measurements.", "An element's sites are numbered as they come in the structure.", "The remaining notes are on the crystal's structure and ground state.", "With spin–orbit coupling a gap in r²SCAN is usually too narrow, so it needn't be nearer the real one than the gap without.", "The magnetic orders were compared without spin–orbit coupling, which is strong on Ir, and can change which is lowest.", "r²SCAN can choose the wrong magnetic order, or give one to a crystal that really has none."], "caution": "The crystal's structure or ground state is in some doubt; see the notes after the results.", "structure": {"cell": {"a": 5.919, "c": 14.519}, "sites": [["K", "2b", 0, 0, 0.25], ["K", "4f", "1/3", "2/3", 0.1065], ["Y", "2a", 0, 0, 0], ["Ir", "4f", "1/3", "2/3", 0.6542], ["O", "6h", 0.5273, 0.0546, 0.25], ["O", "12k", 0.1783, 0.3566, 0.5867]], "relaxed_in": "r²SCAN", "starting_structure": "a guess, made by putting other elements into another crystal's structure, and relaxing or resizing it with learned potentials"}, "values": {"anisotropy_constant_MJ_per_m3": -3.44, "anisotropy_energy_meV_per_magnetic_atom": -2.4, "easy_plane_at_right_angles_to": "c", "direction_is_clear_of_the_known_error": null, "orbital_moments_μB": {"spins along c": {"Ir": -0.022, "O2": 0.016}, "spins along a": {"Ir": -0.019, "O2": 0.01}}}, "ground_state": {"method": "r²SCAN", "program": "dft", "energy_above_hull_meV_per_atom": 0, "magnetic_order": "antiferromagnetic"}, "notes_on_the_results": {"notes": ["In the calculated order, spins are opposed in all of the Ir–Ir pairs at 2.78 Å. The real crystal's pattern can be another.", "These values may be far off, even in sign, since it is an insulator whose Ir has a d orbital of the minority spin that is 56% full.", "Spin–orbit coupling is added to the collinear state by second variation. In r²SCAN the spin moments within atomic spheres are Ir ±0.96, O2 ±0.26 μB. Without spin–orbit coupling, and on a rough k-mesh, the gap is about 0.9 eV.", "The spins come out lying in the plane at right angles to c. Along c they cost 2.36 meV per magnetic atom more, so K = −3.44 MJ/m³.", "In meV per magnetic atom, the energy along a less that along c is made of −2.35 from spin–orbit coupling in second variation and −0.02 from the dipolar fields between the atoms (without a sample's shape). Half the change in each element's spin–orbit energy is K +0.01, Y −0.11, Ir −2.53, O +0.08. That splits what two elements cause together equally between them, and would add up to the first part if second order were exact.", "Orbital moments are means over a site's atoms, projected on orthogonalised (Löwdin) atomic orbitals, in second variation, and positive where parallel to the atom's spin.", "The dipolar part is summed over the spin density of the run without spin–orbit coupling. It leaves out each atom's field on itself, taking an atom to be all the points that lie nearest to it.", "In its projected form, r²SCAN sees the spin density only along the direction that is being tested, so a tilt of the spins away from that direction has no exchange field.", "The finest k-mesh has 400 points, with a smearing of 0.05 eV. The directions are compared by their free energies at that smearing. The PAW data and the cutoff, of 627 eV, are the defaults of the DFT code.", "The remaining notes are on the crystal's structure and ground state.", "Without a U, the gap in r²SCAN of a compound with moments on an open d shell can be several times too narrow."]}, "run_times": {"this_property": ["r²SCAN single point (30 atoms, 50 k-points, spin-polarised): 44 s on 8 vCPUs (Intel Xeon).", "NumPy and SciPy, dipolar sum over the spin density: 27 s on 8 vCPUs (Intel Xeon).", "r²SCAN single point with force-theorem magnetic anisotropy, continued from the converged state, 2 runs (30 atoms, 50 k-points, spin-polarised): 2.7 min and 6.2 min (400-point k-mesh for the non-self-consistent bands) on 8 vCPUs (Intel Xeon).", "Together these used 81 vCPU-minutes."]}}